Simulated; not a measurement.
{"formula": "Tl2HfSe3", "space_group": "P2_1/m", "property": "point defect", "of": {"defect": "Hf vacancy"}, "method": {"name": "r²SCAN+rVV10 supercell at one k-point, searched from several starting structures in PBEsol, corrected for its size, and set against HSE06's band edges", "program": "VASP 6.6.1, with our DFT code for the band edges and the permittivity, and pydefect 0.10.1 for the correction"}, "notes": ["Charges from +2 to −4 were calculated, in a supercell of 48 atoms whose images lie 11.3 Å apart. There, at one mean-value k-point, away from Γ, VASP relaxed 40 defect structures with PBEsol, and then, with r²SCAN+rVV10, the best at each charge that the defect held. A relaxation stops, often at its first step in the second functional, once it is predicted to gain under 4 meV more in the first or 8 meV in the second, and that gain is counted. One that runs out of steps may have up to 50 meV left. The size correction (after Kumagai and Oba) uses a static permittivity of 21 to 29 by axis.", "At a charge of −2 or above, the vacancy's holes can bond the anions around it in many ways. So further starting structures brought those anions together, or moved one towards the empty site. The most promising new structures, if any, were also relaxed in r²SCAN+rVV10, and count where it finds them clearly lower. A still lower one isn't ruled out.", "The remaining notes are on the crystal's structure and ground state.", "Without spin–orbit coupling, a narrow gap in r²SCAN+rVV10 of a compound of Sb, Te, Hg or Tl can be too wide as well as too narrow.", "With spin–orbit coupling a gap in r²SCAN+rVV10 is usually too narrow, so it needn't be nearer the real one than the gap without."], "caution": "Some of these results are doubtful; see the notes after them.", "values": {"host_band_gap_eV": 1.02, "stable_charges": [0, -4], "further_charges_may_be_stable": true, "transition_levels": [{"charges": "0/-4", "above_valence_band_eV": 0.12, "below_conduction_band_eV": 0.91}], "formation_energy_with_fermi_level_at_valence_band_top_eV": {"0": 1.11, "-4": 1.58}, "formation_energy_with_fermi_level_in_mid_gap_eV": -0.47, "growth_for_these_energies": {"favours_the_defect": "most", "chemical_potentials_from_elements_at_0_K_eV": {"Hf": -4.68}, "in_equilibrium_with": ["solid HfSe₃ from the Materials Project", "solid TlSe from the Materials Project"]}, "opposite_growth": {"chemical_potentials_from_elements_at_0_K_eV": {"Hf": -1.57}, "in_equilibrium_with": ["elemental Tl", "solid HfSe₂ from the Materials Project"], "adds_to_formation_energy_eV": 3.11}}, "structure": {"cell": {"a": 8.146, "b": 3.882, "c": 10.623, "beta": 97.39}, "sites": [["Tl", "2e", 0.0639, 0.25, 0.1587], ["Tl", "2e", 0.7504, 0.25, 0.5038], ["Hf", "2e", 0.4101, 0.25, 0.8345], ["Se", "2e", 0.1307, 0.25, 0.69], ["Se", "2e", 0.4526, 0.25, 0.2891], ["Se", "2e", 0.6913, 0.25, 0.0139]], "relaxed_in": "r²SCAN+rVV10", "starting_structure": "a measured one from the Crystallography Open Database"}, "ground_state": {"method": "r²SCAN+rVV10", "program": "our DFT code", "energy_above_hull_meV_per_atom": 0, "magnetic_order": "none"}, "notes_on_the_results": {"notes": ["Aligned by the mean electrostatic potential, HSE06's valence-band top lies 0.08 eV below r²SCAN+rVV10's, and its conduction-band bottom 0.20 eV above r²SCAN+rVV10's, whose gap is 0.75 eV with the supercell's settings. These values leave out spin–orbit coupling, which narrows the ground state's gap by 0.13 eV. Unless it is said below, a deep level stays put while those edges move, so its depth changes by that edge's shift.", "The level (0/−4) takes more than one electron at once (negative U), and there the charge −1 lies 0.16 eV higher by a hydrogen-like estimate, −2 lies 0.07 eV higher by a hydrogen-like estimate and −3 lies 0.02 eV higher by a hydrogen-like estimate.", "At a charge of −4, its 6 nearest Se (at first 2.58 to 2.78 Å away) move by up to 0.5 Å outwards and 0.1 Å inwards. At a charge of 0, one Se atom nearby moves 2.3 Å, into the empty site, and then has 2 Se at 2.44 to 2.50 Å.", "At a charge of −2 it or the atoms near it can rearrange, but the best such structure that was found misses being stable by 0.12 eV where it comes nearest: one Se atom nearby moves 1.0 Å, and then has 1 Se at 2.41 Å and 1 Tl at 2.94 Å, while one other Se atom moves 0.6 Å.", "With the Fermi level less than 0.63 eV below the conduction-band bottom its energy is below zero, so it would form until it had pushed the Fermi level back.", "The size correction reaches 1.6 eV, so the energy at a charge of −4 is less sure. Only the nearest neighbours are listed, so longer bonds may be left out."], "on_the_method": {"known_error": "This sort of defect wasn't checked systematically, but donors' levels deeper than 0.1 eV were 0.4 eV from measured ones on average, and anion vacancies' 0.6 eV; formation energies were 0.5 eV off for Schottky and Frenkel pairs, nearly all in halides, and a like calculation of neutral oxygen vacancies was 0.8 eV off."}}, "run_times": {"this_property": ["Our DFT code, r²SCAN single point, 2 runs (12 atoms): 16 s (30 k-points) and 35 s (120 k-points) on 4 vCPUs (AMD EPYC).", "Our DFT code, r²SCAN single point with band energies (12 atoms, 72 k-points, bands at 137 k-points): 18 s on 16 vCPUs (AMD EPYC).", "Our DFT code, r²SCAN single point with band energies (12 atoms, 72 k-points, bands at 28 k-points): 30 s on 4 vCPUs (AMD EPYC).", "Our DFT code, HSE06 single point with band energies (12 atoms, 48 k-points, bands at 1 k-point): 3.3 min on 16 vCPUs (AMD EPYC).", "Our DFT code, r²SCAN single point with band energies (12 atoms, 70 k-points, bands at 4 k-points): 19 s on 4 vCPUs (AMD EPYC).", "Our DFT code, r²SCAN DFPT Γ-point phonons, permittivity and Born charges with their ground state (12 atoms, 72 k-points, 270-point k-mesh for the density and further k-points of its own for the field's response): 11 s on one H100 GPU.", "pydefect, finite-size charge corrections, 32 runs: 2 to 3 s each on 4 vCPUs, summing to 73 s.", "Its runs, timed or not, include those on the perfect crystal, and any on an element, but not those behind its hull of competing phases."]}}